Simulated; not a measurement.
{"formula": "CrF3·2H2O", "space_group": "P2_1/c", "property": "electric field gradients and quadrupole couplings", "method": {"name": "r²SCAN+U+rVV10 (U = 1 eV on Cr)", "program": "dft", "known_error": "In our tests on 74 crystals, none a known magnet or with a U, 83 quadrupole couplings lay typically 10% from the measured ones, but small ones can be far off, and in four salts with nearly degenerate d orbitals Fe's Mössbauer splittings were mostly 1.6 to 3 times too large."}, "notes": ["The gradients are for atoms at rest. Vzz is the tensor's principal value of largest size. A coupling is the size of eQVzz/h, for the isotope's tabulated quadrupole moment Q (Stone, IAEA, INDC(NDS)-0833, 2021). A site's number counts its element's sites in the structure's order.", "The gradients are those of the magnetic state, whose order, uneven filling of the orbitals or slight distortion can give a site a gradient or an asymmetry that the structure's symmetry forbids. Where it makes a site's atoms differ, the largest is given. An NQR line leaves out the hyperfine field of that order, which would split it.", "Our tests had no ²H. Where water or a CH₃, NH₃ or NH₄ group turns, a measured coupling is an average, and can be far smaller.", "The remaining notes are on the crystal's structure and ground state.", "In our tests on five chlorides and bromides, the gap in r²SCAN with a U was up to 1.5 eV too narrow. We have tested no fluoride, whose gap may be several eV too narrow.", "r²SCAN+U+rVV10 can choose the wrong magnetic order, or give one to a crystal that really has none."], "structure": {"cell": {"a": 5.312, "b": 9.62, "c": 7.029, "beta": 108.09}, "sites": [["Cr", "2a", 0, 0, 0], ["Cr", "2d", 0.5, 0, 0.5], ["O", "4e", 0.1218, 0.1624, 0.8788], ["O", "4e", 0.2476, 0.6277, 0.0677], ["H", "4e", 0.2249, 0.1454, 0.7858], ["H", "4e", 0.2232, 0.2319, 0.9761], ["H", "4e", 0.2518, 0.6292, 0.2093], ["H", "4e", 0.2571, 0.7251, 0.0257], ["F", "4e", 0.2561, 0.6165, 0.4427], ["F", "4e", 0.2365, 0.0527, 0.2557], ["F", "4e", 0.3903, 0.1497, 0.6303]], "relaxed_in": "r²SCAN+U+rVV10 (U = 1 eV on Cr)", "starting_structure": "a guess, made by putting other elements into another crystal's structure, and relaxing or resizing it with learned potentials"}, "values": {"sites": {"Cr1": {"Vzz_1e21_V_per_m2": 2.72, "asymmetry": 0.45, "isotope": "53Cr", "quadrupole_coupling_size_MHz": 9.88, "highest_NQR_line_MHz": 5.11}, "Cr2": {"Vzz_1e21_V_per_m2": 2.59, "asymmetry": 0.2, "isotope": "53Cr", "quadrupole_coupling_size_MHz": 9.4, "highest_NQR_line_MHz": 4.73}, "O1": {"Vzz_1e21_V_per_m2": -13.0, "asymmetry": 0.56, "Vzz_axis": "at 81° to the line to its nearest atom, an H", "isotope": "17O", "quadrupole_coupling_size_MHz": 8.05, "highest_NQR_line_MHz": 2.29}, "O2": {"Vzz_1e21_V_per_m2": -12.9, "asymmetry": 0.6, "Vzz_axis": "at 81° to the line to its nearest atom, an H", "isotope": "17O", "quadrupole_coupling_size_MHz": 7.99, "highest_NQR_line_MHz": 2.26}, "H1": {"Vzz_1e21_V_per_m2": 3.11, "asymmetry": 0.14, "isotope": "2H", "quadrupole_coupling_size_MHz": 0.215, "highest_NQR_line_MHz": 0.168}, "H2": {"Vzz_1e21_V_per_m2": 3.12, "asymmetry": 0.15, "isotope": "2H", "quadrupole_coupling_size_MHz": 0.216, "highest_NQR_line_MHz": 0.17}, "H3": {"Vzz_1e21_V_per_m2": 3.11, "asymmetry": 0.14, "isotope": "2H", "quadrupole_coupling_size_MHz": 0.215, "highest_NQR_line_MHz": 0.168}, "H4": {"Vzz_1e21_V_per_m2": 3.09, "asymmetry": 0.13, "isotope": "2H", "quadrupole_coupling_size_MHz": 0.213, "highest_NQR_line_MHz": 0.167}, "F1": {"Vzz_1e21_V_per_m2": 7.61, "asymmetry": 0.58}, "F2": {"Vzz_1e21_V_per_m2": 12.4, "asymmetry": 0.2}, "F3": {"Vzz_1e21_V_per_m2": 7.79, "asymmetry": 0.51}}}, "ground_state": {"method": "r²SCAN+U+rVV10", "program": "dft", "energy_above_hull_meV_per_atom": 0, "magnetic_order": "antiferromagnetic"}, "notes_on_the_results": {"notes": ["By Löwdin's projections, O1's p orbital along the axis of Vzz holds 1.91 electrons, and the two across it 1.57 each on average; O2's p orbital along the axis of Vzz holds 1.91 electrons, and the two across it 1.57 each on average. These counts move charge from anions to cations, so they compare only between sites with like neighbours, and to about 0.03 electron. In our tests such counts followed large changes of a gradient, but not always those of about 10%."]}, "run_times": {"this_property": ["r²SCAN+U+rVV10 single point with electric field gradients (40 atoms, 120 k-points, spin-polarised): 91 s on 16 vCPUs (Intel Xeon).", "r²SCAN+U+rVV10 single point (40 atoms, 120 k-points, spin-polarised): 63 s on 16 vCPUs (AMD EPYC).", "Together these used 41 vCPU-minutes."]}}